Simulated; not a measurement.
{"material": "amorphous SiO₂/largely crystalline HfO₂ with an oxide layer of 50% Ge and 50% Tl", "family": "dipole layers between amorphous silica and largely crystalline hafnia", "design": {"dopant": "Tl", "codopant": "Ge", "share": 50}, "added_cations_1e14_per_cm2": {"Ge": 3.63, "Tl": 3.63}, "method": "Learned potentials made this structure. NEP89 quenched the two films, and PET-MAD relaxed them, and then, with every mass set to 25 u, melted the middle of the stack at 5000 K, held it at 3200 K for 4.5 ps, cooled it to 1400 K in 9 ps and then to 100 K, and relaxed it. r²SCAN at 500 eV (PAW, Γ point, dipole correction) then relaxed it for up to 12 steps, towards 0.12 eV/Å. Atoms tagged 0 stayed where the potentials put them, and those tagged 2 moved as one body. The undoped stacks' and crystalline oxides' values were calculated beforehand in the DFT code, with the same PAW files. A threshold shift is the vacuum step of a blank, which is the same stack with a layer of HfO₂, less this stack's.", "check_against_measurements": "This method missed its check: for six elements, differences between mean shifts were 0.32 V off, where 0.25 was allowed and predicting no change gives 0.44. That supports a large change's direction, and not its size. The other quantities are unchecked. No measured shift was compared for Ge. No measured shift was compared for Tl.", "limits": "There is no silicon channel, gate metal or fixed charge, and the layer was put at the interface by hand. The potentials have no explicit long-range electrostatics. PET-MAD's energies favour large dipoles more than r²SCAN's do, so it probably exaggerates differences between layers. The slab's free faces can set its gap. The melt's height is fixed by an assumed volume for each oxide, which the added thickness mostly repeats.", "note": "This is one small glass. Its step scatters from glass to glass by 0.6 to 1.2 V, depending on the layer, so only the mean of many is a prediction. A state's shares are as the DFT code divides it among the atoms, and another division would give other shares.", "zero_of_the_shifts": "The blank only adds HfO₂ to HfO₂, which should shift nothing, yet its vacuum step lies 0.26 ± 0.05 V from that of the stack with no layer, for an unknown cause. So the zero of these shifts is unsure by about that much, and those from the blank were mostly more negative than the measured ones.", "threshold_shift_of_all_cells_V": {"mean": -0.809, "standard_error": 0.084, "cells": 128, "mean_from_the_stack_with_no_layer": -0.544}, "r2SCAN": {"vacuum_step_hafnia_less_silica_eV": -0.433, "slab_gap_eV": 3.592, "highest_filled_state_shares": {"Si": 0.01, "O": 0.54, "Hf": 0.02, "Tl": 0.42, "Ge": 0.0}, "lowest_empty_state_shares": {"Si": 0.03, "O": 0.44, "Hf": 0.07, "Tl": 0.39, "Ge": 0.08}, "threshold_shift_V": -1.345, "largest_force_left_eV_per_angstrom": 0.082, "dopants": {"Ge": {"effective_coordination_number": 3.97, "oxygen_bond_angstrom": 1.75, "share_of_its_oxygens_on_Si": 0.21, "share_of_its_oxygens_on_Hf": 0.64}, "Tl": {"effective_coordination_number": 2.86, "oxygen_bond_angstrom": 2.575, "share_of_its_oxygens_on_Si": 0.5, "share_of_its_oxygens_on_Hf": 0.67}}, "Si_O_Si_bridges": 45, "oxygens_on_one_Si": 6, "O_O_bonds": 0}, "structure_from_the_learned_potentials": {"cell_angstrom": [10.5, 10.5, 29.0], "elements": "Si O O Si O O O O O O O O O O Si O O O O Si O Si O Si O O O Si O O Si O Si Si O O O O O Si O O Si Si Si Si Si O O O O O O Si Si O O O Si Si Si Si O O O O O O Si Si O O O O O Hf O O Hf Hf O O O Hf Hf O Hf O Hf O O Hf O O O O O O O O O O Hf Hf O Hf O Hf Hf Hf O O Hf O O O O O O O O Hf O O O O O O Hf O O Hf O Hf Hf O Hf O Hf Hf Hf O O O Tl O O O O O O Ge Tl Ge Tl Tl Ge Ge O O O O", "tags": "011000001100101101111111010100100110011011101011111001101100001100000110122221121212221222111222221221211121111121112211121121211222111122212122111111111111111111", "positions_angstrom": [[5.218, 5.362, 7.88], [2.124, 6.092, 11.231], [8.338, 3.687, 9.082], [4.324, 3.213, 5.992], [1.137, 1.319, 5.807], [6.629, 0.207, 6.01], [0.399, 10.289, 7.962], [4.559, 6.758, 7.321], [2.781, 4.027, 9.708], [0.579, 1.202, 12.558], [2.836, 3.386, 5.35], [2.194, 7.564, 6.537], [1.058, 8.202, 9.65], [7.838, 1.337, 8.127], [1.406, 3.385, 9.157], [8.722, 6.211, 9.776], [4.456, 1.588, 6.12], [9.078, 8.882, 9.752], [7.388, 7.728, 11.473], [7.164, 9.436, 14.29], [5.496, 5.427, 9.478], [4.48, 9.78, 9.338], [3.595, 10.336, 10.617], [8.118, 2.952, 11.958], [0.028, 6.51, 5.389], [8.553, 8.611, 14.058], [10.154, 7.907, 7.542], [1.215, 7.463, 11.089], [5.563, 3.87, 5.115], [4.366, 4.037, 7.414], [0.612, 2.592, 11.737], [4.326, 9.26, 6.169], [7.028, 4.199, 5.817], [9.313, 4.948, 8.973], [2.059, 8.509, 11.978], [3.38, 8.829, 8.533], [7.637, 2.713, 6.026], [5.842, 9.229, 10.071], [1.904, 7.54, 16.304], [1.472, 2.885, 6.086], [4.394, 4.411, 11.581], [6.768, 9.917, 12.722], [6.193, 8.844, 11.614], [0.607, 7.782, 6.219], [2.786, 4.587, 11.22], [0.201, 0.11, 6.34], [8.81, 7.541, 10.694], [7.044, 4.186, 11.52], [9.7, 3.401, 11.917], [5.96, 8.466, 14.775], [4.672, 8.567, 12.209], [1.792, 2.91, 7.678], [9.182, 0.542, 6.029], [5.713, 4.217, 10.565], [7.481, 2.343, 9.347], [9.522, 5.233, 7.439], [5.923, 2.854, 9.631], [0.886, 2.208, 10.159], [10.381, 8.952, 8.775], [7.81, 1.194, 6.525], [5.103, 0.162, 6.562], [3.623, 8.076, 7.108], [0.326, 4.575, 9.412], [7.961, 1.784, 10.79], [5.194, 0.178, 8.169], [0.514, 9.245, 5.505], [6.644, 5.122, 7.112], [0.252, 3.848, 5.613], [9.777, 5.136, 5.851], [3.326, 9.501, 12.02], [1.86, 3.605, 12.146], [8.309, 4.967, 5.13], [8.389, 7.186, 18.761], [5.494, 8.511, 22.06], [5.495, 5.792, 21.875], [1.997, 7.047, 23.457], [1.996, 5.793, 21.875], [7.273, 0.163, 15.333], [9.083, 5.487, 19.767], [5.492, 1.791, 23.449], [7.207, 9.253, 20.261], [3.742, 0.498, 23.813], [3.341, 1.859, 19.44], [7.243, 9.629, 22.346], [0.244, 4.384, 22.363], [1.991, 3.266, 22.067], [1.86, 6.793, 20.039], [7.24, 2.939, 23.883], [8.991, 1.791, 23.451], [8.993, 3.27, 22.07], [1.289, 3.351, 17.341], [5.218, 2.567, 19.68], [9.228, 10.338, 18.268], [7.243, 8.193, 23.879], [1.987, 0.543, 21.862], [8.998, 5.798, 21.882], [8.99, 0.544, 21.862], [1.996, 8.513, 22.059], [10.388, 7.181, 20.147], [0.241, 2.938, 23.885], [5.492, 0.54, 21.861], [6.352, 1.339, 18.678], [3.743, 4.381, 22.356], [2.021, 0.112, 19.691], [0.349, 4.47, 20.196], [4.44, 5.607, 18.594], [3.745, 8.195, 23.878], [1.891, 3.433, 19.297], [7.569, 0.472, 17.355], [0.339, 1.496, 17.195], [10.316, 6.423, 15.059], [3.643, 4.286, 20.211], [5.494, 7.045, 23.458], [6.605, 9.184, 17.692], [3.848, 7.149, 19.947], [4.192, 8.832, 17.519], [7.24, 0.497, 23.818], [3.747, 5.75, 23.83], [5.916, 6.911, 18.621], [8.983, 1.94, 16.823], [1.148, 1.35, 15.289], [3.744, 9.63, 22.342], [7.469, 4.456, 20.198], [1.862, 10.472, 17.509], [7.245, 5.75, 23.836], [4.41, 6.139, 16.65], [8.995, 8.516, 22.068], [0.27, 9.823, 20.345], [9.111, 8.908, 19.657], [5.494, 3.266, 22.064], [0.252, 5.751, 23.839], [1.99, 1.791, 23.45], [2.218, 4.757, 15.145], [5.372, 8.678, 19.447], [5.77, 7.619, 16.574], [9.607, 8.35, 16.63], [0.245, 9.632, 22.344], [0.239, 0.497, 23.819], [8.997, 7.048, 23.464], [1.19, 5.6, 16.469], [7.243, 4.384, 22.361], [3.829, 9.801, 20.225], [3.741, 2.939, 23.879], [0.248, 8.194, 23.878], [3.513, 6.542, 14.126], [2.201, 5.551, 18.427], [0.786, 1.725, 19.219], [7.404, 6.48, 16.197], [2.963, 10.495, 13.274], [10.164, 7.316, 11.624], [9.81, 5.438, 17.619], [10.008, 8.145, 14.899], [5.454, 1.707, 13.236], [1.305, 0.338, 13.902], [3.512, 2.912, 15.773], [8.247, 3.838, 15.322], [8.826, 6.821, 17.07], [2.458, 8.781, 17.365], [1.815, 8.516, 18.971], [5.198, 3.8, 18.209], [7.694, 2.435, 13.386], [0.736, 9.232, 14.306]]}, "structure_after_r2SCAN": {"cell_angstrom": [10.5, 10.5, 29.0], "elements": "Si O O Si O O O O O O O O O O Si O O O O Si O Si O Si O O O Si O O Si O Si Si O O O O O Si O O Si Si Si Si Si O O O O O O Si Si O O O Si Si Si Si O O O O O O Si Si O O O O O Hf O O Hf Hf O O O Hf Hf O Hf O Hf O O Hf O O O O O O O O O O Hf Hf O Hf O Hf Hf Hf O O Hf O O O O O O O O Hf O O O O O O Hf O O Hf O Hf Hf O Hf O Hf Hf Hf O O O Tl O O O O O O Ge Tl Ge Tl Tl Ge Ge O O O O", "tags": "011000001100101101111111010100100110011011101011111001101100001100000110122221121212221222111222221221211121111121112211121121211222111122212122111111111111111111", "positions_angstrom": [[5.218, 5.362, 7.88], [2.228, 6.18, 11.177], [8.395, 3.672, 9.079], [4.324, 3.213, 5.992], [1.137, 1.319, 5.807], [6.629, 0.207, 6.01], [0.399, 10.289, 7.962], [4.559, 6.758, 7.321], [2.821, 4.068, 9.694], [0.595, 1.37, 12.66], [2.836, 3.386, 5.35], [2.194, 7.564, 6.537], [1.085, 8.249, 9.644], [7.838, 1.337, 8.127], [1.454, 3.405, 9.159], [8.779, 6.198, 9.802], [4.456, 1.588, 6.12], [9.093, 8.872, 9.762], [7.435, 7.701, 11.479], [7.545, 9.464, 14.178], [5.504, 5.438, 9.47], [4.513, 9.76, 9.327], [3.656, 10.374, 10.577], [8.152, 3.041, 11.945], [0.028, 6.51, 5.389], [8.944, 8.672, 13.914], [10.154, 7.907, 7.542], [1.295, 7.535, 11.089], [5.563, 3.87, 5.115], [4.366, 4.037, 7.414], [0.65, 2.689, 11.73], [4.326, 9.26, 6.169], [7.028, 4.199, 5.817], [9.355, 4.945, 8.98], [2.149, 8.59, 11.97], [3.38, 8.829, 8.533], [7.637, 2.713, 6.026], [5.877, 9.196, 10.062], [2.414, 7.694, 16.256], [1.472, 2.885, 6.086], [4.427, 4.416, 11.563], [7.027, 9.943, 12.642], [6.298, 8.885, 11.614], [0.607, 7.782, 6.219], [2.83, 4.657, 11.197], [0.201, 0.11, 6.34], [8.869, 7.53, 10.718], [7.067, 4.238, 11.485], [9.732, 3.494, 11.826], [6.385, 8.465, 14.696], [4.784, 8.722, 12.274], [1.792, 2.91, 7.678], [9.182, 0.542, 6.029], [5.733, 4.225, 10.548], [7.511, 2.35, 9.357], [9.522, 5.233, 7.439], [5.955, 2.872, 9.608], [0.957, 2.235, 10.18], [10.381, 8.952, 8.775], [7.81, 1.194, 6.525], [5.103, 0.162, 6.562], [3.623, 8.076, 7.108], [0.377, 4.595, 9.394], [7.966, 1.827, 10.827], [5.194, 0.178, 8.169], [0.514, 9.245, 5.505], [6.644, 5.122, 7.112], [0.252, 3.848, 5.613], [9.777, 5.136, 5.851], [3.412, 9.595, 12.005], [1.87, 3.722, 12.13], [8.309, 4.967, 5.13], [8.873, 7.293, 18.762], [6.039, 8.64, 22.009], [6.04, 5.921, 21.825], [2.543, 7.175, 23.406], [2.542, 5.922, 21.825], [7.665, 0.205, 15.216], [9.609, 5.606, 19.741], [6.037, 1.92, 23.398], [7.75, 9.383, 20.201], [4.288, 0.627, 23.763], [3.861, 1.979, 19.367], [7.788, 9.758, 22.295], [0.79, 4.513, 22.312], [2.537, 3.395, 22.016], [2.395, 6.935, 19.989], [7.786, 3.067, 23.832], [9.536, 1.92, 23.401], [9.539, 3.398, 22.02], [1.712, 3.451, 17.354], [5.742, 2.666, 19.636], [9.754, 10.49, 18.179], [7.788, 8.322, 23.828], [2.533, 0.671, 21.811], [9.543, 5.926, 21.831], [9.536, 0.673, 21.812], [2.541, 8.642, 22.008], [10.922, 7.326, 20.074], [0.787, 3.066, 23.834], [6.038, 0.669, 21.811], [6.826, 1.406, 18.594], [4.289, 4.51, 22.305], [2.563, 0.234, 19.645], [0.873, 4.601, 20.159], [4.955, 5.702, 18.562], [4.291, 8.323, 23.827], [2.389, 3.541, 19.272], [8.036, 0.562, 17.263], [0.728, 1.586, 17.244], [10.863, 6.574, 14.925], [4.176, 4.395, 20.163], [6.04, 7.174, 23.407], [7.152, 9.252, 17.619], [4.38, 7.275, 19.906], [4.722, 8.974, 17.46], [7.786, 0.625, 23.768], [4.292, 5.878, 23.78], [6.421, 7.014, 18.572], [9.394, 2.049, 16.733], [1.496, 1.564, 15.299], [4.29, 9.758, 22.291], [8.011, 4.569, 20.158], [2.359, 10.62, 17.449], [7.79, 5.879, 23.785], [4.89, 6.239, 16.617], [9.54, 8.644, 22.017], [0.802, 9.947, 20.288], [9.654, 9.041, 19.598], [6.04, 3.394, 22.013], [0.797, 5.879, 23.788], [2.536, 1.92, 23.399], [2.686, 4.826, 15.146], [5.902, 8.792, 19.408], [6.256, 7.698, 16.538], [9.949, 8.432, 16.551], [0.791, 9.76, 22.293], [0.784, 0.625, 23.768], [9.542, 7.177, 23.413], [1.688, 5.79, 16.409], [7.789, 4.512, 22.31], [4.378, 9.931, 20.176], [4.287, 3.068, 23.828], [0.794, 8.323, 23.827], [4.265, 6.285, 14.049], [2.717, 5.673, 18.384], [1.294, 1.838, 19.238], [7.866, 6.492, 16.159], [3.091, 10.69, 13.166], [10.247, 7.34, 11.621], [10.329, 5.582, 17.562], [10.372, 8.239, 14.832], [5.775, 1.618, 13.686], [1.51, 0.547, 13.914], [3.827, 2.901, 15.922], [9.306, 3.91, 14.995], [9.242, 6.901, 17.073], [2.984, 8.938, 17.299], [2.368, 8.655, 18.917], [5.761, 3.915, 18.188], [7.846, 2.653, 13.443], [1.024, 9.46, 14.409]]}, "run_times": ["melt and quench of 2 cells with the learned potential PET-MAD, 64 runs (162 atoms): 2,270 to 5,699 s each on 4 vCPUs (AMD EPYC, Intel Xeon).", "r²SCAN relaxation, 128 runs (162 atoms): 89 to 699 s each on 16 vCPUs (AMD EPYC, Intel Xeon).", "HSE06 single point, 4 runs (162 atoms): 408 to 1,136 s each on 16 vCPUs (AMD EPYC, Intel Xeon)."]}